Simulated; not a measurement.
{"formula": "NaYTe4O10", "space_group": "P4_2/nbc", "property": "refractive index and optical absorption", "method": {"name": "r²SCAN by independent particles, moved to HSE06's gap, without excitons, local fields, phonons or spin–orbit coupling", "program": "dft", "known_error": "In our tests on 54 crystals with direct gaps over 1.2 eV, it missed the refractive index measured below the gap by 3% on average, while Abbe numbers were about a quarter too high, and absorption near the edge was often only half the measured."}, "notes": ["Local fields, which are strong in a molecule or a molecular ion, would lower the index most along its bonds, and can halve the birefringence. If p, d or f levels of Te form a band edge, spin–orbit coupling mixes them, which can shrink the spread between polarisations.", "The remaining notes are on the crystal's structure and ground state.", "The gap in r²SCAN is typically 20 to 30% too narrow, by our tests."], "values": {"refractive_index_at_long_wavelengths": 1.92, "electronic_permittivity": 3.7, "refractive_index_at_589_nm": 1.97, "refractive_index_at_589_nm_by_polarisation": {"across c": 1.92, "along c": 2.08}, "birefringence_at_long_wavelengths": 0.141, "birefringence_at_589_nm": 0.162, "abbe_number": 26, "onset_of_direct_absorption_at_1_per_μm_eV": 4.54, "onset_above_band_gap_eV": 0.04, "onset_of_direct_absorption_at_10_per_μm_eV": 5.1, "direct_absorption_at_589_nm_per_μm": 0, "efficiency_of_an_ideal_solar_cell_0.5_μm_thick_by_direct_absorption_percent": 0.0}, "structure": {"origin_choice": 2, "cell": {"a": 8.987, "c": 13.429}, "sites": [["Na", "4c", 0.25, 0.25, 0.25], ["Y", "4a", 0.25, 0.25, 0], ["Te", "16k", 0.0343, 0.5574, 0.1208], ["O", "8j", 0.5473, 0.5473, 0.25], ["O", "16k", 0.0299, 0.1245, 0.9477], ["O", "16k", 0.0936, 0.1695, 0.3716]], "relaxed_in": "r²SCAN", "starting_structure": "a measured one from the Crystallography Open Database"}, "ground_state": {"method": "r²SCAN", "program": "dft", "energy_above_hull_meV_per_atom": 0, "magnetic_order": "none"}, "notes_on_the_results": {"notes": ["Every transition is moved up by 0.76 eV, which makes the least direct gap 4.51 eV, as in HSE06. That is also its band gap, to within 0.02 eV.", "The transition across r²SCAN's least direct gap, at Γ, is allowed: its Kane energy 2|p|²/m is 1.34 eV, as a mean over polarisations (0.00 across c and 4.0 along c).", "Some polarisation reaches 1 per μm at 4.51 eV, and at 4.74 eV all of them do, a spread of 0.24 eV. By axis, it is first reached at 4.74 eV across c and 4.51 eV along c.", "Up to 12 eV, the mean ε₂, smoothed by 0.1 eV, has peaks of 4.1 at 5.7 eV and 4.9 at 6.4 eV.", "The onsets share the error of HSE06's gap. In our tests on crystals other than halides to which it gave 4 to 6 eV, HSE06 missed 14 measured band gaps by 0.4 eV on average, nearly always too narrow, and 28 edges of absorption by as much, either way."]}, "run_times": {"this_property": ["HSE06 single point with band energies (64 atoms, 8 k-points, bands at 4 k-points): 57 s on 32 vCPUs (AMD EPYC).", "r²SCAN single point with independent-particle optics, 2 runs (64 atoms, 36 k-points): 56 s (1 k-point for the optics, 139 empty bands) and 18 min (237 empty bands, k·p interpolation between the k-points) on 16 vCPUs (AMD EPYC).", "Together these used 5.5 vCPU-hours."]}}